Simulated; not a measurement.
{"series": "Ni(PF3)4*, on the clean faces of conductors", "what_changes": "the face", "about": "These values are gathered from the members' own records, and the series may have further members that aren't given here. A pair of members is compared in the methods that have both. The methods disagree on it if two put it in opposite orders, each by more than any stated margin, and it's otherwise too close to tell if one is within that margin. Signs are counted likewise. A percentage is null where the mean size is within the margin. Agreement between methods doesn't show that they're right.", "quantities": [{"quantity": "the energy of Ni(PF3)4(g) → Ni(PF3)4*, in eV", "methods_and_checks": ["Plane-wave PAW DFT. rev-vdW-DF2 made the structures and vibrations, from starts that learned potentials proposed, and r²SCAN+rVV10, optB88-vdW and RPBE are single points on those structures. optB88-vdW is close kin to rev-vdW-DF2, so their agreement shows little, and RPBE has no dispersion, so it binds large fragments too weakly. A star marks what is adsorbed. Each fragment is alone in its cell on a clean face, where a film that grows is crowded and rough. Energies are electronic, with no zero-point energy unless they say so. Against 9 binding energies of H, O and small molecules on Ru, Rh and Ir, derived from measurements, the mean absolute error was 0.33 eV (29% of the mean size) in rev-vdW-DF2, 0.49 (43%) in r²SCAN+rVV10, 0.33 (29%) in optB88-vdW and 0.29 (25%) in RPBE. In rev-vdW-DF2, all of them were too strong. RPBE's error is mostly that of NH₃ and two alkanes, which it binds too weakly or not at all. In rev-vdW-DF2, 7 differences between them of over 0.2 eV (0.61 on average) were 25% off, and 100% had the right sign. So rev-vdW-DF2 missed our pass mark (0.2 eV and 25%, with differences under 50% off and 85% right in sign). Trends between faces are barely tested. No measured case had a halogen, a precursor or a large ligand, or was on Mo or a compound. In all 26 whole reactions that were checked against tabulated enthalpies (of metal halides, carbonyls and RuO₄), all four methods put the way from the gaseous precursor to the film too far uphill, by a mean 1.6 to 1.9 eV a molecule (47% to 57% of the mean size). Their spread doesn't show this error, and how it's shared among the steps is unknown."], "members": [{"member": "NiAl(100)", "note": "In DFT 2 of its 4 starts didn't stay whole, and the lowest of those became Ni(PF)(PF3)3* + 2 F*, so this minimum may be a high and short-lived one, whose energy is no guide to how strongly the face binds it.", "rev-vdW-DF2": -0.43, "r²SCAN+rVV10": -0.49, "optB88-vdW": -0.6}, {"member": "NiAl(110)", "rev-vdW-DF2": -0.45, "r²SCAN+rVV10": -0.52, "optB88-vdW": -0.63}, {"member": "NiSi(010)", "note": "It moves distant atoms of the slab by up to 0.44 Å, so its energy may include a change of the face itself. ", "rev-vdW-DF2": -0.46, "r²SCAN+rVV10": -0.56}, {"member": "NiSi(111)", "rev-vdW-DF2": -0.53, "r²SCAN+rVV10": -0.63, "optB88-vdW": -0.73}, {"member": "NiSi₂(111)", "rev-vdW-DF2": -0.49, "r²SCAN+rVV10": -0.58, "optB88-vdW": -0.68}, {"member": "Ni₂Al₃(10-11)", "rev-vdW-DF2": -0.5, "optB88-vdW": -0.68}, {"member": "δ-Ni₂Si(100)", "note": "In DFT 2 of its 4 starts didn't stay whole, and the lowest of those became Ni(PF3)* + 3 PF3*, so this minimum may be a high and short-lived one, whose energy is no guide to how strongly the face binds it.", "rev-vdW-DF2": -0.58, "r²SCAN+rVV10": -0.83, "optB88-vdW": -0.8}]}]}